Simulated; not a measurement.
{"material": "amorphous SiO₂/largely crystalline HfO₂ with an oxide layer of 50% Al and 50% Ta", "family": "dipole layers between amorphous silica and largely crystalline hafnia", "design": {"dopant": "Ta", "codopant": "Al", "share": 50}, "added_cations_1e14_per_cm2": {"Al": 3.63, "Ta": 3.63}, "method": "Learned potentials made this structure. NEP89 quenched the two films, and PET-MAD relaxed them, and then, with every mass set to 25 u, melted the middle of the stack at 5000 K, held it at 3200 K for 4.5 ps, cooled it to 1400 K in 9 ps and then to 100 K, and relaxed it. r²SCAN at 500 eV (PAW, Γ point, dipole correction) then relaxed it for up to 12 steps, towards 0.12 eV/Å. Atoms tagged 0 stayed where the potentials put them, and those tagged 2 moved as one body. The undoped stacks' and crystalline oxides' values were calculated beforehand in the DFT code, with the same PAW files. A threshold shift is the vacuum step of a blank, which is the same stack with a layer of HfO₂, less this stack's.", "check_against_measurements": "This method missed its check: for six elements, differences between mean shifts were 0.32 V off, where 0.25 was allowed and predicting no change gives 0.44. That supports a large change's direction, and not its size. The other quantities are unchecked. Measured with Al alone, in other stacks: +40 mV for each 10¹⁴/cm² (Suarez-Segovia et al., IEEE Electron Device Letters), and +0.12 V for 0.56 nm of its oxide (Zheng et al., IEEE Transactions on Electron Devices, 2022).", "limits": "There is no silicon channel, gate metal or fixed charge, and the layer was put at the interface by hand. The potentials have no explicit long-range electrostatics. PET-MAD's energies favour large dipoles more than r²SCAN's do, so it probably exaggerates differences between layers. The slab's free faces can set its gap. The melt's height is fixed by an assumed volume for each oxide, which the added thickness mostly repeats.", "note": "This is one small glass. Its step scatters from glass to glass by 0.6 to 1.2 V, depending on the layer, so only the mean of many is a prediction. A state's shares are as the DFT code divides it among the atoms, and another division would give other shares.", "zero_of_the_shifts": "The blank only adds HfO₂ to HfO₂, which should shift nothing, yet its vacuum step lies 0.26 ± 0.05 V from that of the stack with no layer, for an unknown cause. So the zero of these shifts is unsure by about that much, and those from the blank were mostly more negative than the measured ones.", "threshold_shift_of_all_cells_V": {"mean": 0.101, "standard_error": 0.066, "cells": 125, "mean_from_the_stack_with_no_layer": 0.368}, "r2SCAN": {"vacuum_step_hafnia_less_silica_eV": -0.84, "slab_gap_eV": 3.445, "highest_filled_state_shares": {"Si": 0.0, "O": 0.95, "Hf": 0.04, "Al": 0.0, "Ta": 0.0}, "lowest_empty_state_shares": {"Si": 0.01, "O": 0.36, "Hf": 0.02, "Al": 0.01, "Ta": 0.6}, "threshold_shift_V": -1.135, "largest_force_left_eV_per_angstrom": 1.102, "dopants": {"Al": {"effective_coordination_number": 4.34, "oxygen_bond_angstrom": 1.821, "share_of_its_oxygens_on_Si": 0.2, "share_of_its_oxygens_on_Hf": 0.73}, "Ta": {"effective_coordination_number": 5.17, "oxygen_bond_angstrom": 1.955, "share_of_its_oxygens_on_Si": 0.32, "share_of_its_oxygens_on_Hf": 0.58}}, "Si_O_Si_bridges": 44, "oxygens_on_one_Si": 9, "O_O_bonds": 0}, "structure_from_the_learned_potentials": {"cell_angstrom": [10.5, 10.5, 29.0], "elements": "Si Si O O O Si O Si Si O O Si O O Si O O O O O O Si O O Si Si Si Si O O O Si O O O O Si O Si O O O O O Si O O O Si O O Si O Si O O Si O O O Si O Si O O O O O Si O Si O O O O Hf O Hf O Hf O O Hf O Hf Hf O O Hf O O O Hf O Hf O Hf O O O Hf O Hf O Hf Hf O Hf O O O O O O O O O O O O Hf O O O O Hf Hf O O Hf O O O Hf Hf Hf O Hf O O Hf O O O O Al O O O O Ta Al Ta O O O Al O O O O O Al Ta O Ta O O", "tags": "011011000100011110110110101111011001110111111100100100111010000011000100212111112222122221121212211111221112212111212121221212121222212221112211111111111111111111111111", "positions_angstrom": [[5.265, 9.789, 6.193], [7.507, 5.794, 9.199], [2.036, 5.911, 13.527], [4.364, 3.748, 6.597], [8.61, 5.382, 10.289], [1.995, 5.812, 11.89], [2.082, 4.79, 7.248], [4.171, 7.804, 8.206], [0.012, 1.104, 6.92], [3.686, 9.688, 11.858], [4.382, 6.175, 7.925], [0.307, 8.926, 5.928], [2.952, 1.602, 7.402], [8.699, 1.459, 12.527], [9.041, 8.358, 11.364], [5.205, 0.378, 15.72], [6.233, 5.544, 12.592], [5.263, 8.869, 7.57], [9.783, 3.453, 11.311], [8.282, 9.68, 11.887], [6.665, 4.502, 8.718], [4.033, 8.214, 11.307], [1.788, 2.927, 9.146], [0.81, 10.486, 6.031], [8.537, 0.049, 13.222], [8.231, 9.89, 6.165], [0.724, 9.594, 12.89], [6.588, 6.816, 11.724], [2.599, 4.354, 11.554], [1.371, 0.33, 12.084], [0.596, 0.721, 8.418], [8.398, 2.924, 12.001], [8.876, 1.709, 15.484], [3.448, 6.298, 5.557], [4.139, 8.991, 5.266], [8.122, 7.23, 12.059], [2.858, 0.495, 11.454], [7.242, 2.857, 10.794], [2.056, 1.378, 8.736], [2.886, 7.09, 11.5], [9.208, 8.254, 9.767], [10.043, 10.184, 13.894], [6.489, 6.69, 10.087], [4.338, 3.851, 13.366], [10.065, 4.72, 10.33], [3.54, 1.863, 11.935], [1.498, 8.148, 5.137], [10.365, 4.466, 8.724], [7.997, 3.357, 15.139], [6.758, 9.815, 5.506], [2.825, 8.132, 7.348], [6.082, 3.31, 9.682], [8.307, 6.558, 8.017], [2.994, 7.885, 5.74], [4.128, 8.256, 9.713], [2.796, 0.512, 9.842], [3.887, 3.437, 11.849], [8.932, 0.849, 6.556], [0.05, 8.462, 11.953], [9.318, 9.075, 5.239], [3.603, 5.219, 6.818], [0.397, 2.699, 6.809], [4.455, 2.186, 7.204], [5.073, 0.924, 6.367], [4.901, 3.789, 10.668], [0.604, 5.756, 11.046], [5.297, 2.321, 8.603], [10.45, 8.149, 7.346], [1.056, 3.74, 7.918], [5.432, 7.915, 12.039], [9.045, 8.014, 8.176], [8.076, 9.159, 7.598], [2.022, 5.691, 23.803], [0.862, 8.792, 16.183], [9.018, 5.691, 23.8], [10.321, 5.542, 16.58], [3.591, 7.599, 18.75], [3.874, 5.885, 19.768], [0.394, 9.983, 18.198], [7.23, 0.727, 19.699], [9.011, 2.881, 23.859], [2.017, 0.44, 23.809], [0.269, 1.732, 23.437], [0.273, 0.479, 21.854], [5.611, 3.412, 18.567], [9.024, 9.57, 22.34], [9.022, 0.442, 23.811], [0.268, 3.205, 22.051], [3.77, 6.98, 23.436], [5.795, 7.138, 16.924], [5.597, 7.045, 20.031], [5.519, 8.13, 23.863], [7.464, 6.161, 19.863], [5.515, 0.44, 23.796], [2.081, 8.754, 17.955], [7.277, 0.473, 21.853], [2.021, 4.318, 22.332], [9.337, 6.96, 19.934], [2.005, 5.242, 20.153], [2.086, 9.769, 20.104], [3.667, 0.811, 19.778], [5.56, 1.888, 20.002], [9.015, 4.316, 22.334], [7.256, 5.727, 21.853], [9.036, 3.322, 18.583], [5.511, 8.564, 18.593], [7.42, 7.989, 18.783], [5.513, 4.32, 22.336], [2.022, 2.883, 23.86], [8.737, 4.456, 20.248], [2.02, 8.133, 23.862], [10.481, 4.787, 18.434], [0.74, 7.285, 18.465], [7.194, 4.925, 18.159], [7.274, 8.451, 22.051], [9.034, 1.845, 19.998], [5.515, 5.688, 23.814], [8.996, 9.799, 20.021], [3.758, 0.471, 21.848], [10.391, 1.905, 17.846], [5.52, 9.562, 22.332], [5.512, 2.881, 23.86], [3.699, 10.148, 17.986], [3.771, 8.447, 22.043], [8.739, 9.994, 16.801], [3.765, 1.731, 23.429], [10.428, 0.548, 16.34], [3.767, 3.195, 22.035], [5.449, 4.506, 20.214], [7.269, 6.98, 23.438], [0.273, 8.451, 22.041], [0.274, 5.728, 21.848], [7.262, 3.201, 22.041], [0.338, 0.811, 19.749], [0.272, 6.984, 23.431], [2.021, 9.569, 22.334], [3.774, 5.724, 21.852], [9.349, 8.432, 18.435], [6.532, 10.345, 17.886], [3.084, 7.696, 16.32], [7.265, 1.734, 23.432], [9.025, 8.13, 23.863], [1.87, 8.803, 13.704], [2.006, 1.861, 19.886], [10.443, 6.713, 14.916], [4.22, 6.338, 16.667], [6.668, 2.488, 15.623], [7.303, 2.25, 18.14], [8.083, 3.608, 13.488], [1.977, 0.661, 16.017], [7.174, 0.623, 16.105], [5.633, 4.973, 14.086], [1.619, 7.47, 15.013], [6.986, 4.94, 15.298], [4.056, 2.154, 18.082], [9.092, 4.028, 16.231], [7.196, 6.05, 16.715], [8.793, 6.809, 17.001], [5.511, 9.832, 20.2], [7.412, 10.318, 14.363], [3.609, 2.888, 15.684], [4.36, 5.627, 15.087], [0.368, 5.943, 19.822], [3.702, 1.184, 16.465], [4.307, 5.025, 17.928], [2.647, 4.243, 14.728], [1.868, 5.436, 16.081], [1.254, 3.271, 14.301]]}, "structure_after_r2SCAN": {"cell_angstrom": [10.5, 10.5, 29.0], "elements": "Si Si O O O Si O Si Si O O Si O O Si O O O O O O Si O O Si Si Si Si O O O Si O O O O Si O Si O O O O O Si O O O Si O O Si O Si O O Si O O O Si O Si O O O O O Si O Si O O O O Hf O Hf O Hf O O Hf O Hf Hf O O Hf O O O Hf O Hf O Hf O O O Hf O Hf O Hf Hf O Hf O O O O O O O O O O O O Hf O O O O Hf Hf O O Hf O O O Hf Hf Hf O Hf O O Hf O O O O Al O O O O Ta Al Ta O O O Al O O O O O Al Ta O Ta O O", "tags": "011011000100011110110110101111011001110111111100100100111010000011000100212111112222122221121212211111221112212111212121221212121222212221112211111111111111111111111111", "positions_angstrom": [[5.265, 9.789, 6.193], [7.488, 5.804, 9.191], [1.991, 5.834, 13.431], [4.364, 3.748, 6.597], [8.575, 5.379, 10.288], [1.956, 5.825, 11.804], [2.082, 4.79, 7.248], [4.171, 7.804, 8.206], [0.012, 1.104, 6.92], [3.59, 9.709, 11.872], [4.382, 6.175, 7.925], [0.307, 8.926, 5.928], [2.952, 1.602, 7.402], [8.68, 1.437, 12.437], [8.957, 8.344, 11.342], [4.991, 0.274, 15.486], [6.048, 5.588, 12.521], [5.263, 8.869, 7.57], [9.779, 3.457, 11.301], [8.181, 9.683, 11.778], [6.665, 4.502, 8.718], [3.975, 8.255, 11.295], [1.792, 2.924, 9.14], [0.81, 10.486, 6.031], [8.401, 0.043, 13.128], [8.231, 9.89, 6.165], [0.603, 9.621, 12.854], [6.506, 6.851, 11.691], [2.548, 4.385, 11.38], [1.256, 0.353, 12.045], [0.596, 0.721, 8.418], [8.372, 2.906, 11.934], [8.625, 1.679, 15.304], [3.448, 6.298, 5.557], [4.139, 8.991, 5.266], [8.045, 7.222, 12.057], [2.757, 0.501, 11.443], [7.256, 2.823, 10.709], [2.056, 1.378, 8.736], [2.827, 7.132, 11.477], [9.188, 8.231, 9.761], [9.895, 10.178, 13.844], [6.462, 6.722, 10.048], [4.161, 3.882, 13.295], [10.032, 4.727, 10.317], [3.389, 1.893, 11.917], [1.498, 8.148, 5.137], [10.365, 4.466, 8.724], [7.748, 3.289, 15.005], [6.758, 9.815, 5.506], [2.825, 8.132, 7.348], [6.077, 3.306, 9.663], [8.307, 6.558, 8.017], [2.994, 7.885, 5.74], [4.097, 8.281, 9.702], [2.774, 0.496, 9.836], [3.791, 3.448, 11.774], [8.932, 0.849, 6.556], [-0.046, 8.467, 11.941], [9.318, 9.075, 5.239], [3.603, 5.219, 6.818], [0.397, 2.699, 6.809], [4.455, 2.186, 7.204], [5.073, 0.924, 6.367], [4.897, 3.741, 10.67], [0.544, 5.803, 11.007], [5.297, 2.321, 8.603], [10.45, 8.149, 7.346], [1.056, 3.74, 7.918], [5.392, 7.988, 12.0], [9.045, 8.014, 8.176], [8.076, 9.159, 7.598], [1.842, 5.607, 23.575], [0.518, 8.494, 16.197], [8.837, 5.607, 23.572], [10.245, 5.256, 16.192], [3.447, 7.41, 18.392], [3.7, 5.763, 19.552], [0.196, 9.959, 18.005], [7.087, 0.64, 19.481], [8.831, 2.797, 23.631], [1.836, 0.356, 23.581], [0.088, 1.648, 23.209], [0.092, 0.395, 21.626], [5.438, 3.332, 18.325], [8.844, 9.486, 22.112], [8.842, 0.358, 23.583], [0.088, 3.121, 21.823], [3.59, 6.896, 23.208], [5.623, 7.058, 16.725], [5.404, 6.97, 19.811], [5.339, 8.046, 23.635], [7.282, 6.092, 19.649], [5.335, 0.356, 23.568], [1.905, 8.725, 17.835], [7.097, 0.389, 21.625], [1.84, 4.234, 22.104], [9.146, 6.86, 19.702], [1.83, 5.098, 19.943], [1.956, 9.685, 19.87], [3.521, 0.757, 19.566], [5.389, 1.812, 19.751], [8.835, 4.232, 22.106], [7.075, 5.643, 21.625], [8.848, 3.305, 18.355], [5.366, 8.462, 18.374], [7.274, 7.889, 18.522], [5.332, 4.236, 22.108], [1.842, 2.799, 23.632], [8.57, 4.392, 20.026], [1.84, 8.049, 23.634], [10.322, 4.759, 18.157], [0.669, 7.318, 18.538], [7.006, 4.852, 17.974], [7.094, 8.367, 21.823], [8.851, 1.797, 19.77], [5.335, 5.604, 23.586], [8.796, 9.727, 19.79], [3.577, 0.387, 21.62], [10.231, 1.902, 17.636], [5.34, 9.478, 22.104], [5.332, 2.797, 23.632], [3.562, 10.067, 17.805], [3.59, 8.363, 21.815], [8.545, 9.968, 16.607], [3.584, 1.647, 23.201], [10.184, 0.535, 16.196], [3.586, 3.111, 21.807], [5.26, 4.408, 19.997], [7.089, 6.896, 23.21], [0.092, 8.367, 21.813], [0.094, 5.644, 21.62], [7.082, 3.117, 21.813], [0.142, 0.776, 19.544], [0.092, 6.9, 23.203], [1.841, 9.485, 22.106], [3.594, 5.64, 21.624], [9.231, 8.288, 18.163], [6.33, 10.264, 17.669], [2.972, 7.838, 16.068], [7.085, 1.65, 23.204], [8.844, 8.047, 23.635], [1.733, 8.858, 13.689], [1.845, 1.782, 19.66], [10.351, 6.546, 14.657], [3.952, 6.38, 16.608], [6.389, 2.437, 15.43], [7.144, 2.144, 17.885], [7.935, 3.581, 13.37], [1.752, 0.394, 15.901], [6.945, 0.59, 15.943], [5.431, 4.986, 13.995], [1.444, 7.466, 14.927], [6.786, 4.882, 15.15], [3.895, 2.07, 17.79], [8.775, 3.923, 16.15], [7.065, 6.003, 16.548], [8.708, 6.668, 16.751], [5.347, 9.748, 19.98], [7.224, 10.285, 14.193], [3.199, 2.679, 15.37], [4.143, 5.544, 15.054], [0.205, 5.863, 19.612], [3.489, 1.008, 16.267], [4.137, 4.904, 17.729], [2.496, 4.305, 14.732], [1.889, 5.603, 16.114], [0.699, 3.791, 14.834]]}, "run_times": ["melt and quench of 2 cells with the learned potential PET-MAD, 64 runs (168 atoms): 2,241 to 5,120 s each on 4 vCPUs (AMD EPYC, Intel Xeon).", "r²SCAN relaxation, 128 runs (168 atoms): 85 to 1,260 s each on 16 vCPUs (AMD EPYC, Intel Xeon).", "HSE06 single point, 3 runs (168 atoms): 426 to 1,190 s each on 16 vCPUs (AMD EPYC, Intel Xeon)."]}